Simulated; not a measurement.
{"formula": "Ba3Nb4O12", "space_group": "Im-3m", "property": "electron–phonon coupling and superconductivity", "method": {"name": "Harmonic phonons and their coupling to the electrons by linear response in r²SCAN, without spin–orbit coupling, and then the isotropic Eliashberg equations, with an assumed μ* of 0.13, the conventional value (arXiv:cond-mat/9604124), which we take at the phonons' root mean square energy", "program": "dft", "known_error": "In our tests on 39 superconductors it gave 0.3 to 5.5 times the measured transition temperature, and typically 1.3 times, on 20 its λ was typically 1.5 times the value inferred from experiment, and a few metals that hardly superconduct, or don't, got transitions of up to 12 K."}, "notes": ["The mesh of phonons stands for a supercell 14 Å wide. The electrons' smearing of 0.4 eV, with which the phonons were calculated, can hide a weak charge-density wave. For the sums over the Fermi surface, the phonons and their coupling were interpolated onto a much denser mesh.", "A transition temperature of zero means that none was found down to 0.1 K."], "caution": "Some of these results are doubtful; see the notes after them.", "structure": {"cell": {"a": 8.104}, "sites": [["Ba", "6b", 0, 0.5, 0.5], ["Nb", "8c", 0.25, 0.25, 0.25], ["O", "24h", 0, 0.2541, 0.2541]], "relaxed_in": "r²SCAN", "starting_structure": "a calculated one from the Alexandria database"}, "values": {"electron_phonon_coupling_lambda": 0.23, "lambda_by_the_element_that_moves": {"Ba": 0.02, "Nb": 0.04, "O": 0.16}, "three_lowest_branches_share_of_lambda_percent": 3, "most_strongly_coupled_share_of_the_zone_that_gives_half_of_lambda_percent": 39, "superconducting_temperature_K": 0.0, "superconducting_temperature_at_other_mu_star_K": {"0.10": 0, "0.16": 0}, "superconducting_temperature_anisotropic_K": 0.0, "sommerfeld_coefficient_with_phonon_enhancement_mJ_per_K2_per_mol_of_formula_units": 11, "states_of_both_spins_at_fermi_level_per_eV_per_atom": 0.2, "plasma_energy_eV": 3.6, "root_mean_square_fermi_speed_1e6_m_per_s": 0.59, "coupling_weighted_logarithmic_mean_phonon_energy_meV": 39, "coupling_weighted_root_mean_square_phonon_energy_meV": 47, "lambda_times_mean_square_phonon_energy_meV2": 490, "phonon_energy_below_which_half_of_lambda_lies_meV": 43, "highest_phonon_energy_meV": 96}, "ground_state": {"method": "r²SCAN", "program": "dft", "energy_above_hull_meV_per_atom": 11, "magnetic_order": "none"}, "notes_on_the_results": {"notes": ["With an eighth of the points on the mesh for the Fermi surface, λ comes out 1% lower. The full mesh's density of states is within 3% of the converged one. The phonons' own mesh wasn't refined."]}, "run_times": {"this_property": ["r²SCAN single point, 2 runs (19 atoms): 9 s (32 k-points) and 10 s (7×7×7 k-mesh) on 4 vCPUs (AMD EPYC).", "r²SCAN relaxation (19 atoms, 6×6×6 k-mesh, 2 steps): 6 s on 16 vCPUs (AMD EPYC).", "r²SCAN DFPT electron–phonon coupling with its ground state, Boltzmann resistivity and Eliashberg equations (19 atoms, 4×4×4 k-mesh, 2×2×2 q-mesh, 12×12×12 fine k- and q-mesh): 19 min on 60 vCPUs (Intel Xeon).", "Together these used 19 vCPU-hours."]}}